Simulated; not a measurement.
{"formula": "Zn2Al3CrO8", "space_group": "R-3m", "property": "relaxed structure and formation energy", "method": {"name": "r²SCAN+U (U = 1 eV on Cr)", "program": "dft", "known_error": "On oxides and halides with a U in our tests, it missed measured formation enthalpies by 0.03 eV per atom and volumes by 1% on average. Its competing phases and elements may have used any of our builds. Put on one zero, their energies agreed within 0.13 meV per atom in nine of ten, but about one magnetic run in fifty ended in another state."}, "notes": ["A learned potential took the relaxation's first steps, and DFT finished it. No distortion of lower symmetry was looked for, except any that an order of spins or orbitals brings, so the crystal may be unstable against one.", "The hull is built from a list of measured and predicted phases of these elements, in the same method. Most of those were relaxed by a learned potential and then loosely by DFT, which in a few left the potential's cell as it was.", "The energies of the metals with a U, and of O₂, F₂ and Cl₂, each have a shift that is fitted to measured formation enthalpies.", "A label such as O1 counts that element's sites, in the structure's order.", "The formation energy is relative to hcp Zn, fcc Al, Cr's fitted energy and O₂'s fitted energy.", "Our list of phases has no other structure of this formula, so none was compared.", "Its gap is called direct or indirect in the zone of the magnetic cell, which is twice as large as the crystal's primitive cell and folds its bands.", "In our tests on oxides, the gap in r²SCAN with a U missed measured ones by 0.5 eV on average, and was about as often too wide as too narrow.", "r²SCAN+U can choose the wrong magnetic order, or give one to a crystal that really has none."], "structure": {"cell": {"a": 5.728, "c": 14.258}, "sites": [["Zn", "6c", 0, 0, 0.3739], ["Al", "9d", 0.5, 0, 0.5], ["Cr", "3a", 0, 0, 0], ["O", "6c", 0, 0, 0.2362], ["O", "18h", 0.1505, 0.8495, 0.0917]], "relaxed_in": "r²SCAN+U (U = 1 eV on Cr)", "before_relaxation": {"source": "a calculated one, made by putting other elements into a structure from the Materials Project or the Crystallography Open Database and relaxing it with the learned potential PET-OMat", "space_group": "R-3m", "cell": {"a": 5.804, "c": 14.455}, "sites": [["Zn", "6c", 0, 0, 0.3745], ["Al", "9d", 0.5, 0, 0.5], ["Cr", "3a", 0, 0, 0], ["O", "6c", 0, 0, 0.2363], ["O", "18h", 0.1502, 0.8498, 0.0923]]}}, "values": {"formation_energy_eV_per_atom": -2.799, "energy_above_hull_meV_per_atom": 2, "band_gap_eV": 3.85, "gap_is_direct": true, "least_direct_gap_eV": 3.85, "density_g_per_cm3": 4.82, "volume_Å3_per_atom": 9.65, "magnetic_order": "antiferromagnetic", "kind_of_order_is_decided_in_this_method": true, "net_moment_μB_per_formula_unit": 0.0, "dimensions_of_bonding": 3, "is_polar": false, "nearest_neighbours_Å": {"Al–O": 1.91, "Zn–O": 1.95, "Cr–O": 1.98}, "neighbours": {"Zn": "4 O (3 at 1.95 and 1 at 1.96 Å) [ZnO₄ tetrahedron]", "Al": "6 O (4 at 1.91 and 2 at 1.93 Å) [AlO₆ octahedron, angles 83 to 97°]", "Cr": "6 O at 1.98 Å [CrO₆ octahedron, angles 81 to 99°]", "O1": "3 Al at 1.93 Å and 1 Zn at 1.96 Å", "O2": "2 Al at 1.91 Å, 1 Zn at 1.95 Å and 1 Cr at 1.98 Å"}, "shortest_distances_of_other_pairs_Å": {"Al–Al": 2.86, "Al–Cr": 2.9, "Zn–Cr": 3.36, "Zn–Al": 3.38, "Zn–Zn": 3.5}, "lowest_mixture_of_other_formulas": [{"formula": "ZnAl2O4", "space_group": "Fd-3m", "share_of_atoms": 0.75, "formation_energy_eV_per_atom": -2.981, "structure_is_from": "the Materials Project"}, {"formula": "ZnCr2O4", "space_group": "Fd-3m", "share_of_atoms": 0.25, "formation_energy_eV_per_atom": -2.261, "structure_is_from": "the Materials Project"}], "energy_above_that_mixture_meV_per_atom": 2}, "notes_on_the_results": {"notes": ["Through its 4 O, Zn shares corners with 9 Al and 3 Cr. Through its 6 O, Al shares edges with 4 Al and 2 Cr, and corners with 6 Zn. Through its 6 O, Cr shares edges with 6 Al, and corners with 6 Zn.", "Occupations of the d shells' natural orbitals, out of 1 for each spin, with U = 1 eV on Cr: Cr, majority 0.99 × 3, 0.31 × 2 and minority 0.24 × 2, 0.09, 0.07 × 2."]}, "run_times": {"relaxation_and_ground_state": ["r²SCAN+U single point, 7 runs (spin-polarised): from 9 s (14 atoms, 50 k-points, light settings) to 22 s (14 atoms, 7×7×7 k-mesh) on 4 vCPUs (AMD EPYC), summing to 96 s.", "r²SCAN+U single point, 2 runs (spin-polarised): 8 s (14 atoms, 432 k-points) and 20 s (28 atoms, 216 k-points) on 16 vCPUs (AMD EPYC).", "r²SCAN+U relaxation (14 atoms, 4×4×4 k-mesh, spin-polarised, 6 steps): 18 s on 4 vCPUs (AMD EPYC).", "r²SCAN+U single point (14 atoms, 50 k-points, light settings): 6 s on 4 vCPUs (AMD EPYC).", "r²SCAN+U single point with band energies, 3 runs (28 atoms, 216 k-points, spin-polarised): from 18 s (bands at 20 k-points) to 33 s (bands at 96 k-points) on 16 vCPUs (AMD EPYC), summing to 71 s.", "Together these used 34 vCPU-minutes."]}}